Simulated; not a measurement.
{"formula": "Cu3GeF8", "space_group": "C222", "property": "magnetic ground state among collinear orders", "method": {"name": "r²SCAN", "program": "dft", "known_error": "On oxides and halides that come out as metals without a U in our tests, it told rightly whether a magnet has a net moment or is an antiferromagnet in 25 of 44, and gave moments to 32 of 38 that have no magnetic order. Its competing phases and elements may have used one too. Put on one zero, their energies agreed within 0.13 meV per atom in nine of ten, but about one magnetic run in fifty ended in another state."}, "notes": ["The moments are spins alone, and a site's is that within a sphere whose radius is about 0.4 of its atom's shortest bond.", "A label such as Cu1 counts that element's sites, in the structure's order.", "Without a U, r²SCAN can turn an insulating oxide or halide with moments into a metal.", "r²SCAN can give a metal moments that are too large, or that the real one lacks, and can choose the wrong order."], "caution": "Some of these results are doubtful; see the notes after them.", "values": {"magnetic_order": "ferromagnetic", "kind_of_order_is_decided_in_this_method": false, "net_moment_μB_per_formula_unit": 1.0, "magnetisation_T": 0.072, "site_moments_μB": {"Cu1": 0.34, "Cu2": 0.26, "F1": 0.05}, "spin_polarisation_at_fermi_level_percent": -100, "whole_band_gap_of_the_insulating_spin_eV": 1.48, "list_of_orders": [{"order": "parallel spins", "energy_meV_per_magnetic_atom": 0}, {"order": "spins opposed in half of the Cu1–Cu2 pairs at 3.13 Å and none of the Cu2–Cu2 pairs at 4.28 Å", "energy_meV_per_magnetic_atom": 2.4}, {"order": "spins opposed in none of the Cu1–Cu2 pairs at 3.13 Å and all of the Cu2–Cu2 pairs at 4.28 Å", "energy_meV_per_magnetic_atom": 3.9}]}, "structure": {"cell": {"a": 5.281, "b": 9.761, "c": 6.268}, "sites": [["Cu", "2a", 0, 0, 0], ["Cu", "4k", 0.25, 0.25, 0.7691], ["Ge", "2d", 0, 0, 0.5], ["F", "4g", 0, 0.1984, 0], ["F", "4h", 0, 0.1886, 0.5], ["F", "8l", 0.2382, 0.0075, 0.7035]], "relaxed_in": "r²SCAN", "starting_structure": "a calculated one from the Alexandria database"}, "ground_state": {"method": "r²SCAN", "program": "dft", "energy_above_hull_meV_per_atom": 126}, "notes_on_the_results": {"notes": ["By their coarse meshes of k-points, the list's energies can be several meV off.", "The polarisation is averaged over about 0.1 eV, and is negative since it favours the minority spin.", "The magnetic order is undecided, since the lowest states are too close to rank with confidence. One of them has opposed spins and no net moment, and the values are for another. The pairs that F bridges at over 140° are Cu–F–Cu at 3.92 Å (151°) and 4.28 Å (149°).", "This is the lowest state found from 11 collinear starts. The list's distances and energies, per Cu, are from rougher runs with fewer k-points, on the structure relaxed from parallel spins. With the full k-points, and relaxed only where that promised a gain, the best other state lies 2.3 meV per Cu higher. The list leaves out further states, from +4.5 up.", "It is a half-metal, with its gap in the majority spin."]}}